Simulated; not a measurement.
{"formula": "VNi15Sn4", "space_group": "P4/mmm", "property": "relaxed structure and formation energy", "method": {"name": "r²SCAN", "program": "dft", "known_error": "On alloys and other crystals with few anions or none in our tests, it missed measured formation enthalpies by 0.05 eV per atom and volumes by 1.5% on average. Its competing phases and elements may have used any of our builds. Put on one zero, their energies agreed within 0.13 meV per atom in nine of ten, but about one magnetic run in fifty ended in another state."}, "notes": ["A learned potential took the relaxation's first steps, and DFT finished it. No distortion of lower symmetry was looked for, except any that an order of spins or orbitals brings, so the crystal may be unstable against one.", "The values with spin–orbit coupling rest on a further run, with no atom moved. All the others leave it out.", "The hull is built from a list of measured and predicted phases of these elements, in the same method. Most of those were relaxed by a learned potential and then loosely by DFT, which in a few left the potential's cell as it was.", "In our tests the cohesive energies of 22 transition metals missed by 0.4 eV per atom on average, and a compound carries its elements' errors in proportion.", "The states at the Fermi level are averaged over about 0.1 eV.", "A label such as Ni1 counts that element's sites, in the structure's order.", "The formation energy is relative to bcc V, ferromagnetic fcc Ni and grey Sn.", "Our list of phases has no other structure of this formula, so none was compared.", "r²SCAN puts grey tin, the reference for Sn, about 0.1 eV per atom too far below white tin, the metal (against the real difference in Mehl et al., arXiv:2010.07168). So a metal's formation energy can be about 0.1 eV too high for each Sn atom, as our fit to measured intermetallics also finds, with a wide scatter. That changes its energy above the hull only where elemental Sn is a competing phase."], "structure": {"cell": {"a": 3.662, "c": 18.187}, "sites": [["V", "1a", 0, 0, 0], ["Ni", "1c", 0.5, 0.5, 0], ["Ni", "2e", 0, 0.5, 0.5], ["Ni", "2h", 0.5, 0.5, 0.1928], ["Ni", "2h", 0.5, 0.5, 0.3973], ["Ni", "4i", 0, 0.5, 0.0896], ["Ni", "4i", 0, 0.5, 0.2956], ["Sn", "2g", 0, 0, 0.1948], ["Sn", "2g", 0, 0, 0.3984]], "relaxed_in": "r²SCAN", "before_relaxation": {"source": "a calculated one from the Alexandria database", "space_group": "P4/mmm", "cell": {"a": 3.706, "c": 18.41}, "sites": [["V", "1a", 0, 0, 0], ["Ni", "1c", 0.5, 0.5, 0], ["Ni", "2e", 0, 0.5, 0.5], ["Ni", "2h", 0.5, 0.5, 0.1929], ["Ni", "2h", 0.5, 0.5, 0.3977], ["Ni", "4i", 0, 0.5, 0.0896], ["Ni", "4i", 0, 0.5, 0.2959], ["Sn", "2g", 0, 0, 0.1951], ["Sn", "2g", 0, 0, 0.3984]]}}, "values": {"formation_energy_eV_per_atom": -0.148, "energy_above_hull_meV_per_atom": 4, "cohesive_energy_eV_per_atom": 4.52, "band_gap_eV": 0.0, "states_at_fermi_level_per_eV_per_atom": 0.24, "unenhanced_sommerfeld_coefficient_mJ_per_K2_per_mol_of_atoms": 0.56, "density_g_per_cm3": 9.57, "volume_Å3_per_atom": 12.2, "magnetic_order": "none", "formation_energy_with_spin_orbit_eV_per_atom": -0.148, "band_gap_with_spin_orbit_eV": 0.0, "states_at_fermi_level_with_spin_orbit_per_eV_per_atom": 0.24, "dimensions_of_bonding": 3, "is_polar": false, "nearest_neighbours_Å": {"Ni–Ni": 2.45, "V–Ni": 2.45, "Ni–Sn": 2.59}, "neighbours": {"V": "12 Ni (8 at 2.45 and 4 at 2.59 Å) [cuboctahedron]", "Ni1": "8 Ni at 2.45 Å and 4 V at 2.59 Å [cuboctahedron]", "Ni2, Ni3, Ni4 and Ni6": "8 Ni at 2.59 to 2.62 Å and 4 Sn at 2.59 to 2.62 Å [cuboctahedron]", "Ni5": "2 V at 2.45 Å, 8 Ni (2 at 2.45, 4 at 2.59 and 2 at 2.62 Å) and 2 Sn at 2.65 Å [cuboctahedron]", "Sn1 and Sn2": "12 Ni at 2.59 to 2.65 Å [cuboctahedron]"}, "shortest_distances_of_other_pairs_Å": {"V–Sn": 3.54, "V–V": 3.66, "Sn–Sn": 3.66}, "lowest_mixture_of_other_formulas": [{"formula": "Ni3Sn2", "space_group": "Pnma", "share_of_atoms": 0.5, "formation_energy_eV_per_atom": -0.215, "structure_is_from": "the Materials Project"}, {"formula": "Ni", "share_of_atoms": 0.3}, {"formula": "VNi3", "space_group": "I4/mmm", "share_of_atoms": 0.2, "formation_energy_eV_per_atom": -0.223, "structure_is_from": "the Materials Project"}], "energy_above_that_mixture_meV_per_atom": 4}, "notes_on_the_results": {"notes": ["The relaxed crystal is itself among the listed phases, one from Alexandria.", "No lower state came from starting with parallel spins."]}, "run_times": {"relaxation_and_ground_state": ["The learned potential PET-OMat, first guess at the structure, which DFT may not use (20 atoms): 8 s on 4 vCPUs (Intel Xeon).", "r²SCAN single point, 2 runs (20 atoms): 55 s (36 k-points, spin-polarised) and 60 s (900 k-points) on 4 vCPUs (Intel Xeon).", "r²SCAN relaxation (20 atoms, 144 k-points, 6 steps): 30 s on 4 vCPUs (AMD EPYC 9R45).", "r²SCAN single point, 2 runs (20 atoms, 256 k-points, spin-polarised, light settings): 13 to 16 s each on 16 vCPUs (AMD EPYC).", "r²SCAN single point (20 atoms, 256 k-points, light settings): 21 s on 4 vCPUs (AMD EPYC).", "r²SCAN single point with band energies (20 atoms, 256 k-points, bands at 124 k-points): 3 s on one H100 GPU.", "r²SCAN single point with density of states (20 atoms, 98 k-points, 784-point k-mesh for the density of states): 54 s on 4 vCPUs (Intel Xeon 6975P-C).", "r²SCAN+SOC single point with density of states (20 atoms, 98 k-points, 784-point k-mesh for the density of states): 89 s on 16 vCPUs (Intel Xeon).", "Together these used 47 vCPU-minutes and 3 s of an H100."]}}